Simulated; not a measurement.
{"formula": "Li4TaO5", "space_group": "I4/m", "property": "optical response and colour of a metal", "method": {"name": "r²SCAN", "program": "dft", "known_error": "In our tests on 21 metals, its reflectance near 633 nm missed the measured one by 4 percentage points in the median, but by 19 to 28 in copper, TiN and AuAl₂, and in an earlier test by 38 in VN."}, "notes": ["The spectrum is that of independent particles, without local fields or spin–orbit coupling. The free electrons' damping isn't calculated, but taken as 0.1 eV. The transitions between bands are smeared by 0.1 eV, and their lifetimes, which would smooth peaks and dips, are left out.", "A reflectance is a flat surface's at normal incidence, and the colour is that of its mirror reflection in daylight. They and ε are means over polarisations. The film is free-standing and has that mean ε, and the sunlight is AM1.5G. The sphere is far smaller than the wavelength, and a value for a range is a mean over photon energy. The dip is the lowest clear local minimum from 390 to 750 nm, and its place is only rough.", "These are the figures of the magnetic order that is given, and can change much with that order. The plasma energy and colour can be far off if the moments are false.", "The remaining notes are on the crystal's structure and ground state.", "Without a U, r²SCAN can turn an insulating oxide or halide with moments into a metal.", "r²SCAN can give a metal moments that are too large, or that the real one lacks, and can choose the wrong order."], "caution": "Some of these results are doubtful; see the notes after them.", "values": {"unscreened_plasma_energy_of_free_electrons_eV": null, "polarisation_of_plasmon_and_onset": "none, as they are those of the mean ε", "lowest_plasmon_eV": null, "interband_onset_eV": null, "reflectance_percent": {"450 nm": 6, "550 nm": 4, "633 nm": 9, "650 nm": 12}, "permittivity_at_633_nm": {"ε1": 1.3, "ε2": 0.67}, "dip_in_reflectance": {"wavelength_nm": 530, "reflectance_percent": 4}, "interband_ε2": {"0.5 eV": 14, "0.75 eV": 11, "1 eV": 7.9, "1.25 eV": 4.5, "1.5 eV": 2.3, "2 eV": 0.64, "3 eV": 0.2, "5 eV": 0.41}, "colour_CIELAB": {"L*": 26, "a*": 14, "b*": -6, "C*": 16}, "sunlight_absorbed_by_an_opaque_piece_percent": 78, "daylight_through_a_10_nm_film_percent": 94, "width_of_hyperbolic_range_eV": 0.0, "absorption_of_a_small_sphere_in_water_um2_per_um3": {"400 to 700 nm": 4.5, "700 to 1350 nm": 19}, "mean_interband_ε2_from_800_to_2500_nm": 7.0}, "structure": {"cell": {"a": 6.656, "c": 4.074}, "sites": [["Li", "8h", 0.1875, 0.4229, 0], ["Ta", "2a", 0, 0, 0], ["O", "2b", 0, 0, 0.5], ["O", "8h", 0.0838, 0.7176, 0]], "relaxed_in": "r²SCAN", "starting_structure": "a calculated one from the Alexandria database"}, "ground_state": {"method": "r²SCAN", "program": "dft", "energy_above_hull_meV_per_atom": 110, "magnetic_order": "ferromagnetic"}, "notes_on_the_results": {"notes": ["In this method it is a semimetal, whose few free carriers depend on how the Fermi level is smeared. Their plasma energy comes out about 0.9 eV (1.1 across c and 0.6 along c), which is too rough to count as a value, and the plasmon gets none either.", "Up to 8 eV, the mean ε₂ of the transitions between bands has local peaks of 0.46 at 3.3 eV and 6.2 at 6.2 eV. It is already over 1 at 0.3 eV, the lowest energy that is looked at, so no onset is given. But it falls under 1 higher up. Counting only energies below 5 eV, it stays there longest from 1.78 eV, and that stretch ends at 5.18 eV.", "Between 0.5 and 5 eV, a small sphere of it in water absorbs with its most prominent peak at 1.65 eV, where its cross-section for each volume is 29 μm² per μm³ and ε is −1.5 + 2.5i for the polarisation that absorbs most. The sphere's plasmon needs ε₁ near −3.5 and a small ε₂.", "From 0.82 eV to 1.88 eV, ε₁ is negative for one polarisation and positive for another, and that is the widest of several such stretches. But to count as hyperbolic it has to be larger in size than ε₂ in both, and no such range is 0.05 eV wide. Within that stretch it comes nearest at 1.40 eV, where ε is −2.7 + 4.0i across c and 2.5 + 0.28i along c."]}, "run_times": {"this_property": ["r²SCAN single point with independent-particle optics (10 atoms, 1,280 k-points, 38 empty bands, spin-polarised): 3.9 min on 16 vCPUs (AMD EPYC)."]}}